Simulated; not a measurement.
{"formula": "NaBa3Tc2O9", "space_group": "P-3m1", "property": "magnetic ground state among collinear orders", "method": {"name": "r²SCAN", "program": "dft", "known_error": "On oxides and halides that come out as metals without a U in our tests, it told rightly whether a magnet has a net moment or is an antiferromagnet in 25 of 44, and gave moments to 32 of 38 that have no magnetic order. Its competing phases and elements may have used any of our builds. Put on one zero, their energies agreed within 0.13 meV per atom in nine of ten, but about one magnetic run in fifty ended in another state."}, "notes": ["The moments are spins alone, and a site's is that within a sphere whose radius is about 0.4 of its atom's shortest bond. That holds only a third to three quarters of a 4d or 5d ion's spin.", "A label such as O1 counts that element's sites, in the structure's order.", "Without a U, r²SCAN can turn an insulating oxide or halide with moments into a metal.", "r²SCAN can give a metal moments that are too large, or that the real one lacks, and can choose the wrong order."], "caution": "Some of these results are doubtful; see the notes after them.", "values": {"magnetic_order": "antiferromagnetic", "kind_of_order_is_decided_in_this_method": false, "net_moment_μB_per_formula_unit": 0.0, "site_moments_μB": {"Tc": [0.68, -0.68], "O1": [0.04, -0.04, 0.0], "O2": [0.09, -0.09, 0.06, -0.06]}, "list_of_orders": [{"order": "the ground state's order (spins opposed in 1/3 of the Tc–Tc pairs at 4.10 Å, 2/3 at 5.78 Å and 1/3 at 5.82 Å)", "energy_meV_per_magnetic_atom": -16.1}, {"order": "spins opposed in 1/3 of the Tc–Tc pairs at 4.10 Å, 2/3 at 5.78 Å and 2/3 at 5.82 Å", "energy_meV_per_magnetic_atom": -12.6}, {"order": "parallel spins", "energy_meV_per_magnetic_atom": 0}, {"order": "spins opposed in 2/3 of the Tc–Tc pairs at 4.10 Å, 2/3 at 5.78 Å and 1/3 at 5.82 Å", "energy_meV_per_magnetic_atom": 3.7}, {"order": "spins opposed in all of the Tc–Tc pairs at 4.10 Å, none at 5.78 Å and all at 5.82 Å", "energy_meV_per_magnetic_atom": 57}]}, "structure": {"cell": {"a": 5.774, "c": 7.143}, "sites": [["Na", "1a", 0, 0, 0], ["Ba", "1b", 0, 0, 0.5], ["Ba", "2d", "1/3", "2/3", 0.1607], ["Tc", "2d", "1/3", "2/3", 0.6647], ["O", "3f", 0.5, 0, 0.5], ["O", "6i", 0.1795, 0.8205, 0.8098]], "relaxed_in": "r²SCAN", "starting_structure": "a calculated one from the Alexandria database"}, "ground_state": {"method": "r²SCAN", "program": "dft", "energy_above_hull_meV_per_atom": 0}, "notes_on_the_results": {"notes": ["By their coarse meshes of k-points, the list's energies can be several meV off.", "The magnetic order is undecided, since the states that were compared may fill their orbitals differently. The values are for the one that ends lowest. Spins are opposed in 1/3 of the Tc–Tc pairs at 4.08 Å and in 2/3 at 5.77 Å. The spins form (100) layers 1.7 to 3.3 Å apart, two up and two down. The pairs that O bridges at over 140° are Tc–O–Tc at 4.08 Å (180°), 1/3 opposed.", "This is the lowest state found from 13 collinear starts. The list's distances and energies, per Tc, are from rougher runs with fewer k-points, on the structure relaxed from parallel spins. With the two compared states relaxed and with the full k-points, this state lies 23 meV per Tc below parallel spins. The list leaves out further states, from +7.0 up.", "This order drops a symmetry axis through the Tc ions, whose partly filled d level can then take a filling of its orbitals that parallel spins may have missed. So its difference from parallel spins may not be a coupling of the spins, and the order is in doubt.", "In its magnetic order, a distortion strains the crystal by up to 0.6% and shifts atoms by up to 0.01 Å, which is averaged out in the structure that is given. Before that averaging, Tc has 6 O at 1.85 to 2.06 Å."]}}